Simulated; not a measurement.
{"formula": "Ti2Nb10InSn3", "space_group": "Pmmm", "property": "magnetic moments under pressure", "method": {"name": "r²SCAN, from cells of slightly less and more volume with the shape and atoms relaxed, at 0 K", "program": "dft", "known_error": "In our tests of r²SCAN on three strongly magnetic metals, the net moment's fall with pressure was within 12% of the measured one in two of them, but three times too small in YFe₂, and in 29 crystals whose d ln m/d ln V was 1 or more, another meta-GGA found no magnetic order in half, and typically differed by a factor of two in the rest."}, "notes": ["The values leave out spin–orbit coupling.", "The remaining notes are on the crystal's structure and ground state.", "r²SCAN can give a metal moments that are too large, or that the real one lacks, and can choose the wrong order."], "caution": "Some of these results are doubtful; see the notes after them.", "values": {"log_moment_slope_with_log_volume": 4.82, "hydrostatic_bulk_modulus_GPa": 156}, "structure": {"cell": {"a": 5.331, "b": 5.268, "c": 10.572}, "sites": [["Ti", "2i", 0.2489, 0, 0], ["Nb", "2j", 0.2448, 0, 0.5], ["Nb", "2r", 0, 0.5, 0.1216], ["Nb", "2r", 0, 0.5, 0.3737], ["Nb", "4v", 0.5, 0.2475, 0.2497], ["In", "1f", 0.5, 0.5, 0], ["Sn", "1h", 0.5, 0.5, 0.5], ["Sn", "2q", 0, 0, 0.2482]], "relaxed_in": "r²SCAN", "starting_structure": "a calculated one, made by putting other elements into a structure from the Materials Project or the Crystallography Open Database and relaxing it with the learned potential PET-OMat"}, "ground_state": {"method": "r²SCAN", "program": "dft", "energy_above_hull_meV_per_atom": 27, "magnetic_order": "antiferromagnetic"}, "notes_on_the_results": {"notes": ["With 2% less and more volume (steps of 0.02 in ln V), and the shape and atoms relaxed, in the same magnetic order, the pressure changes by +3.26 and −3.00 GPa, which is a bulk modulus of 156 GPa. Each 1% of volume changes a by 0.30%, b by 0.30% and c by 0.40%.", "The integral of the spin density's size, which is 0.14 μB per atom, changes by −10.18% when squeezed and by +9.09% when stretched, so d ln m/d ln V is 4.82.", "Its elastic constants didn't settle whether the structure is mechanically stable, and these results are for it with its symmetry kept."]}, "run_times": {"this_property": ["r²SCAN relaxation in a fixed cell, 8 runs (32 atoms, 160 k-points, spin-polarised): from 1.9 min (3 steps) to 9.7 min (6 steps) on 16 vCPUs, summing to 37 min."]}}